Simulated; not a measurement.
{"formula": "Na3Cr2P3S12", "space_group": "P2_1/c", "property": "electric field gradients and quadrupole couplings", "method": {"name": "r²SCAN", "program": "dft", "known_error": "In our tests on 74 crystals, none a known magnet or with a U, 83 quadrupole couplings lay typically 10% from the measured ones, but small ones can be far off, and in four salts with nearly degenerate d orbitals Fe's Mössbauer splittings were mostly 1.6 to 3 times too large."}, "notes": ["The gradients are for atoms at rest. Vzz is the tensor's principal value of largest size. A coupling is the size of eQVzz/h, for the isotope's tabulated quadrupole moment Q (Stone, IAEA, INDC(NDS)-0833, 2021). A site's number counts its element's sites in the structure's order.", "The gradients are those of the magnetic state, whose order, uneven filling of the orbitals or slight distortion can give a site a gradient or an asymmetry that the structure's symmetry forbids. Where it makes a site's atoms differ, the largest is given. An NQR line leaves out the hyperfine field of that order, which would split it.", "The remaining notes are on the crystal's structure and ground state.", "r²SCAN can choose the wrong magnetic order, or give one to a crystal that really has none."], "caution": "Some of these results are doubtful; see the notes after them.", "values": {"sites": {"Na1": {"Vzz_1e21_V_per_m2": 0.67, "asymmetry": 0.69, "Vzz_axis": "at 88° to its shortest bond (to S)", "isotope": "23Na", "quadrupole_coupling_size_MHz": 1.69, "highest_NQR_line_MHz": 0.907}, "Na2": {"Vzz_1e21_V_per_m2": -0.48, "asymmetry": 0.71, "Vzz_axis": "at 40° to its shortest bond (to S)", "isotope": "23Na", "quadrupole_coupling_size_MHz": 1.22, "highest_NQR_line_MHz": 0.657}, "Na3": {"Vzz_1e21_V_per_m2": 0.55, "asymmetry": 0.34, "Vzz_axis": "at 70° to its shortest bond (to S)", "isotope": "23Na", "quadrupole_coupling_size_MHz": 1.39, "highest_NQR_line_MHz": 0.707}, "Cr1": {"Vzz_1e21_V_per_m2": 0.91, "asymmetry": 0.42, "isotope": "53Cr", "quadrupole_coupling_size_MHz": 3.31, "highest_NQR_line_MHz": 1.7}, "Cr2": {"Vzz_1e21_V_per_m2": -1.01, "asymmetry": 0.46, "isotope": "53Cr", "quadrupole_coupling_size_MHz": 3.68, "highest_NQR_line_MHz": 1.9}, "P1": {"Vzz_1e21_V_per_m2": 2.41, "asymmetry": 0.87}, "P2": {"Vzz_1e21_V_per_m2": -0.77, "asymmetry": 0.96}, "P3": {"Vzz_1e21_V_per_m2": 3.52, "asymmetry": 0.91}, "S1": {"Vzz_1e21_V_per_m2": 16.9, "asymmetry": 0.5, "isotope": "33S", "quadrupole_coupling_size_MHz": 28.3, "highest_NQR_line_MHz": 14.7}, "S2": {"Vzz_1e21_V_per_m2": 16.9, "asymmetry": 0.52, "isotope": "33S", "quadrupole_coupling_size_MHz": 28.3, "highest_NQR_line_MHz": 14.8}, "S3": {"Vzz_1e21_V_per_m2": 14.0, "asymmetry": 0.18, "isotope": "33S", "quadrupole_coupling_size_MHz": 23.4, "highest_NQR_line_MHz": 11.8}, "S4": {"Vzz_1e21_V_per_m2": 16.3, "asymmetry": 0.59, "isotope": "33S", "quadrupole_coupling_size_MHz": 27.4, "highest_NQR_line_MHz": 14.5}, "S5": {"Vzz_1e21_V_per_m2": 16.2, "asymmetry": 0.64, "isotope": "33S", "quadrupole_coupling_size_MHz": 27.1, "highest_NQR_line_MHz": 14.5}, "S6": {"Vzz_1e21_V_per_m2": 18.5, "asymmetry": 0.03, "isotope": "33S", "quadrupole_coupling_size_MHz": 31.0, "highest_NQR_line_MHz": 15.5}, "S7": {"Vzz_1e21_V_per_m2": 18.3, "asymmetry": 0.18, "isotope": "33S", "quadrupole_coupling_size_MHz": 30.7, "highest_NQR_line_MHz": 15.4}, "S8": {"Vzz_1e21_V_per_m2": 16.7, "asymmetry": 0.6, "isotope": "33S", "quadrupole_coupling_size_MHz": 28.1, "highest_NQR_line_MHz": 14.9}, "S9": {"Vzz_1e21_V_per_m2": 16.9, "asymmetry": 0.66, "isotope": "33S", "quadrupole_coupling_size_MHz": 28.4, "highest_NQR_line_MHz": 15.2}, "S10": {"Vzz_1e21_V_per_m2": 12.9, "asymmetry": 0.18, "isotope": "33S", "quadrupole_coupling_size_MHz": 21.7, "highest_NQR_line_MHz": 10.9}, "S11": {"Vzz_1e21_V_per_m2": 16.7, "asymmetry": 0.61, "isotope": "33S", "quadrupole_coupling_size_MHz": 28.0, "highest_NQR_line_MHz": 14.8}, "S12": {"Vzz_1e21_V_per_m2": 17.0, "asymmetry": 0.64, "isotope": "33S", "quadrupole_coupling_size_MHz": 28.6, "highest_NQR_line_MHz": 15.2}}}, "structure": {"cell": {"a": 9.797, "b": 11.287, "c": 19.361, "beta": 116.14}, "sites": [["Na", "4e", 0.2008, 0.0779, 0.1553], ["Na", "4e", 0.205, 0.0875, 0.4509], ["Na", "4e", 0.2955, 0.1174, 0.7969], ["Cr", "4e", 0.2866, 0.7317, 0.2111], ["Cr", "4e", 0.3, 0.7237, 0.4001], ["P", "4e", 0.0277, 0.6379, 0.2484], ["P", "4e", 0.2859, 0.7421, 0.5545], ["P", "4e", 0.4367, 0.1845, 0.6364], ["S", "4e", 0.1115, 0.564, 0.1782], ["S", "4e", 0.1224, 0.5575, 0.3544], ["S", "4e", 0.132, 0.6947, 0.7732], ["S", "4e", 0.1457, 0.6605, 0.5936], ["S", "4e", 0.16, 0.6704, 0.9538], ["S", "4e", 0.1995, 0.1436, 0.3004], ["S", "4e", 0.2122, 0.1943, 0.5907], ["S", "4e", 0.4094, 0.6449, 0.1414], ["S", "4e", 0.4156, 0.6293, 0.5255], ["S", "4e", 0.4563, 0.648, 0.3379], ["S", "4e", 0.4648, 0.6071, 0.7562], ["S", "4e", 0.4794, 0.6154, 0.9343]], "relaxed_in": "r²SCAN", "starting_structure": "a measured one from the Crystallography Open Database"}, "ground_state": {"method": "r²SCAN", "program": "dft", "energy_above_hull_meV_per_atom": 0, "magnetic_order": "antiferromagnetic"}, "notes_on_the_results": {"notes": ["Where the asymmetry is near 1, Vzz's sign and axis say little.", "The remaining notes are on the crystal's structure and ground state.", "Without a U, the gap in r²SCAN of a compound with moments on an open d shell can be several times too narrow."]}, "run_times": {"this_property": ["r²SCAN single point with electric field gradients (160 atoms, 12 k-points, spin-polarised): 4.0 min on 32 vCPUs (AMD EPYC)."]}}